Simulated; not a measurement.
{"formula": "CaIn", "space_group": "Cmmm", "property": "plasma frequency and Fermi velocity", "method": {"name": "r²SCAN", "program": "The DFT code and BoltzTraP2 26.3.1", "known_error": "In our tests on 28 metals, its plasma frequencies missed the measured ones by 13% in the median and were mostly too high, most of all in the magnets Fe and FeSn, at 1.7 and 2.6 times the measured."}, "notes": ["BoltzTraP2 interpolated the bands from 784 irreducible k-points. The sums over the Fermi surface are at 300 K, without spin–orbit coupling. The plasma frequency is Drude's, unscreened. All electrons are taken to have one mean free path λ, which isn't calculated. Correlations that make electrons heavier are left out."], "values": {"plasma_frequency_eV": 5.15, "rms_fermi_velocity_1e5_m_per_s": 8.38, "resistivity_times_mean_free_path_1e-16_ohm_m2": 16.2, "lowest_plasma_frequency_eV": 3.1, "highest_plasma_frequency_eV": 6.04, "resistivity_times_mean_free_path_along_best_axis_1e-16_ohm_m2": 11.9, "resistivity_times_mean_free_path_along_worst_axis_1e-16_ohm_m2": 39.3}, "structure": {"cell": {"a": 7.418, "b": 8.252, "c": 3.689}, "sites": [["Ca", "4i", 0, 0.2221, 0], ["In", "4h", 0.289, 0, 0.5]], "relaxed_in": "r²SCAN", "starting_structure": "a calculated one from the Alexandria database"}, "ground_state": {"method": "r²SCAN", "program": "dft", "energy_above_hull_meV_per_atom": 0, "magnetic_order": "none"}, "notes_on_the_results": {"notes": ["The plasma frequency is 6.04 eV along c, 5.79 along b and 3.10 along a, with a root mean square of 5.15. On their own k-mesh, these sums have 0.41 states per eV and atom at the Fermi level.", "The resistivity times λ is 11.9 × 10⁻¹⁶ Ω m² along b, 13.3 along c and 39.3 along a, with a harmonic mean of 16.2."]}, "run_times": {"this_property": ["r²SCAN single point with band energies, 4 runs (4 atoms, 384 k-points): from 11 s (bands at 300 k-points) to 21 s (bands at 320 k-points) on 4 vCPUs, summing to 70 s.", "r²SCAN single point with band energies (4 atoms, 384 k-points, bands at 784 k-points): 10 s on 16 vCPUs (Intel Xeon).", "BoltzTraP2, band interpolation and Boltzmann transport, 3 runs (4 atoms, 4 bands): from 9 s (300 irreducible k-points) to 12 s (124 irreducible k-points) on 4 vCPUs (Intel Xeon), summing to 32 s.", "Together these used 9.5 vCPU-minutes."]}}